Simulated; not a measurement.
{"formula": "Ti11CuP8", "space_group": "Pbam", "property": "magnetic ground state among collinear orders", "method": {"name": "r²SCAN", "program": "dft", "known_error": "On metals with no moment on V to Ni or in an f shell in our tests, it told rightly whether a magnet has a net moment or is an antiferromagnet in 4 of 7, gave moments to 7 of 18 that have no magnetic order, and made weak magnets' moments several times too large. Its competing phases and elements may have used any of our builds. Put on one zero, their energies agreed within 0.13 meV per atom in nine of ten, but about one magnetic run in fifty ended in another state."}, "caution": "Some of these results are doubtful; see the notes after them.", "structure": {"cell": {"a": 9.368, "b": 18.378, "c": 3.456}, "sites": [["Ti", "2a", 0, 0, 0], ["Ti", "4g", 0.0086, 0.2723, 0], ["Ti", "4g", 0.1428, 0.5878, 0], ["Ti", "4g", 0.1906, 0.4333, 0], ["Ti", "4h", 0.1002, 0.1463, 0.5], ["Ti", "4h", 0.2295, 0.8022, 0.5], ["Cu", "2d", 0, 0.5, 0.5], ["P", "4g", 0.0839, 0.8673, 0], ["P", "4g", 0.2466, 0.2074, 0], ["P", "4h", 0.0416, 0.3703, 0.5], ["P", "4h", 0.2059, 0.0219, 0.5]], "relaxed_in": "r²SCAN", "starting_structure": "a calculated one from the Materials Project"}, "values": {"magnetic_order": "none", "kind_of_order_is_decided_in_this_method": false, "net_moment_μB_per_formula_unit": 0.0, "list_of_orders": [{"order": "spins opposed in none of the Ti1–Ti1 pairs at 3.45 Å, none at 9.40 Å and half at 10.31 Å (0.3 μB on Ti)", "energy_meV_per_magnetic_atom": -0.4}, {"order": "parallel spins (0.3 μB on Ti)", "energy_meV_per_magnetic_atom": 0}, {"order": "spins opposed in none of the Ti1–Ti1 pairs at 3.45 Å, none at 9.40 Å and all at 10.31 Å (0.3 μB on Ti)", "energy_meV_per_magnetic_atom": 1.0}, {"order": "spins opposed in none of the Ti1–Ti1 pairs at 3.45 Å, all at 9.40 Å and half at 10.31 Å (0.3 μB on Ti)", "energy_meV_per_magnetic_atom": 4.0}, {"order": "spins opposed in all of the Ti1–Ti1 pairs at 3.45 Å, all at 9.40 Å and half at 10.31 Å (0.2 μB on Ti)", "energy_meV_per_magnetic_atom": 8.3}]}, "ground_state": {"method": "r²SCAN", "program": "dft", "energy_above_hull_meV_per_atom": 11}, "notes_on_the_results": {"notes": ["By their coarse meshes of k-points, the list's energies can be several meV off.", "The magnetic order is undecided, since the lowest states are too close to rank with confidence. One of them has a net moment of 0.8 μB per formula unit, and the values are for another.", "This is the lowest state found from 12 collinear starts. The list's distances and energies, per magnetic atom, are from rougher runs with fewer k-points, on the structure relaxed from parallel spins. With the two compared states relaxed and with the full k-points, this state lies 0.5 meV per magnetic atom below parallel spins. The list leaves out further states, from +6.0 up. The atoms that count as magnetic here are 1/11 of the Ti."]}}